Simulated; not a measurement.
{"formula": "Ba6SbSe4", "space_group": "Cmcm", "property": "Mössbauer parameters", "of": {"nucleus": "121Sb"}, "method": {"name": "r²SCAN+rVV10", "program": "dft", "known_error": "In our tests its isomer shifts missed 16 measured ones by 0.5 mm/s on average, and its quadrupole couplings missed 83 measured ones of various elements, three of them Sb's, by 10% in the median."}, "notes": ["The parameters are for atoms at rest. Velocities are for the γ ray of 37.13 keV. The coupling is eQVzz, for the ground level's tabulated quadrupole moment Q of −543 mb (Stone, IAEA, INDC(NDS)-0833, 2021).", "The hyperfine field rests on the calculated magnetic order, leaves out its orbital and dipolar parts, and isn't given as a value. At Sb in Pd₂MnSb it was 15% too large (Phys. Rev. C 13, OSTI 7362589).", "The isomer shift is against InSb, from the density at the nucleus by a straight line that is fitted to the measured shifts of 16 sites. In our tests that line put InSb itself at +0.47 mm/s, and not at zero. How well it ranks similar crystals hasn't been tested.", "Spin–orbit coupling is left out, which can move the gradients at and beside Sb. In our tests it moved some heavy elements' by next to nothing, and Bi's in Bi₂Se₃ by over half.", "The gradients are those of the magnetic state, whose order, uneven filling of the orbitals or slight distortion can give a site a gradient or an asymmetry that the structure's symmetry forbids.", "The remaining notes are on the crystal's structure and ground state.", "r²SCAN+rVV10 can give a metal moments that are too large, or that the real one lacks, and can choose the wrong order."], "caution": "The crystal's structure or ground state is in some doubt; see the notes after the results.", "structure": {"cell": {"a": 4.748, "b": 15.308, "c": 23.603}, "sites": [["Ba", "4a", 0, 0, 0], ["Ba", "4c", 0, 0.1732, 0.25], ["Ba", "8f", 0, 0.2727, 0.5858], ["Ba", "8f", 0, 0.4543, 0.1654], ["Sb", "4c", 0, 0.8403, 0.25], ["Se", "8f", 0, 0.0921, 0.1233], ["Se", "8f", 0, 0.3619, 0.0415]], "relaxed_in": "r²SCAN+rVV10", "starting_structure": "a calculated one from the Alexandria database"}, "values": {"sites": {"Sb": {"isomer_shift_mm_per_s": 1.0, "quadrupole_coupling_mm_per_s": 5.51, "Vzz_1e21_V_per_m2": -12.6, "asymmetry": 0.65, "Vzz_axis": "along a", "contact_hyperfine_field_T": null}}}, "ground_state": {"method": "r²SCAN+rVV10", "program": "dft", "energy_above_hull_meV_per_atom": 34, "magnetic_order": "ferromagnetic", "kind_of_order_is_decided_in_this_method": false}, "notes_on_the_results": {"notes": ["At Sb the calculation gives a contact hyperfine field of +5.2 T, counted as positive along the crystal's net spin moment.", "By Löwdin's projections, Sb's valence shell holds 1.55 s and 4.03 p electrons, of which the p orbital along the axis of Vzz holds 1.37 electrons, and the two across it 1.33 each on average. These counts move charge from anions to cations, so they compare only between sites with like neighbours, and to about 0.03 electron. In our tests an imbalance of under 0.2 electron followed the gradient poorly. In a few test crystals an s electron was worth about −19 mm/s of shift, and a p electron +1.", "The remaining notes are on the crystal's structure and ground state.", "The magnetic order is undecided, since a rougher run with opposed spins, which are slight within the atomic spheres, ended near or below parallel spins and wasn't followed up.", "The ground state's bands, in r²SCAN+rVV10, touch or overlap only slightly, and that functional can close a real gap."]}, "run_times": {"this_property": ["r²SCAN+rVV10 single point with electric field gradients, 2 runs (22 atoms, spin-polarised): 3.2 min (225 k-points) and 3.8 min (216 k-points) on 16 vCPUs (AMD EPYC).", "r²SCAN+rVV10 single point (22 atoms, 225 k-points, spin-polarised): 3.7 min on 16 vCPUs (AMD EPYC).", "Together these used 2.8 vCPU-hours."]}}